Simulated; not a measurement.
{"formula": "Cs2NaInF6", "space_group": "Fm-3m", "property": "elastic stiffness", "method": {"name": "r²SCAN, from the stresses under strains of about 1% with the atoms relaxed, at 0 K", "program": "dft", "known_error": "In our tests of r²SCAN on semiconductors and insulators without moments, the bulk modulus was typically 6% from the measured one (167 crystals), and the shear modulus 4%, mostly too high (57)."}, "notes": ["The constants are the independent ones, in Voigt's notation.", "The first three moduli are a polycrystal's, as Hill's means of Reuss's and Voigt's bounds, and they give the sound speeds and the Debye temperature. The hydrostatic bulk modulus is a single crystal's, in the limit of zero pressure. The minimum conductivity is Cahill's estimate of what vibrations alone would carry in the same solid fully disordered, at high temperature, and isn't the crystal's.", "An elastically stable crystal can still have unstable vibrations.", "The remaining notes are on the crystal's structure and ground state.", "The gap of a halide in r²SCAN is typically 25 to 35% too narrow, by our tests."], "structure": {"cell": {"a": 8.885}, "sites": [["Cs", "8c", 0.25, 0.25, 0.25], ["Na", "4a", 0, 0, 0], ["In", "4b", 0.5, 0.5, 0.5], ["F", "24e", 0.2644, 0, 0]], "relaxed_in": "r²SCAN", "starting_structure": "a measured one from the Crystallography Open Database"}, "values": {"bulk_modulus_GPa": 40.6, "shear_modulus_GPa": 21.9, "young_modulus_GPa": 55.8, "poisson_ratio": 0.27, "elastically_stable": true, "elastic_constants_GPa": {"C11": 66.3, "C12": 27.8, "C44": 23.9}, "density_g_per_cm3": 4.9, "hydrostatic_bulk_modulus_GPa": 40.6, "bulk_modulus_bounds_GPa": [40.6, 40.6], "shear_modulus_bounds_GPa": [21.8, 22.0], "universal_anisotropy_index": 0.05, "bulk_over_shear_modulus": 1.85, "young_moduli_along_x_y_z_GPa": [49.9, 49.9, 49.9], "linear_compressibilities_along_x_y_z_per_TPa": [8.2, 8.2, 8.2], "longitudinal_sound_speed_km_per_s": 3.77, "transverse_sound_speed_km_per_s": 2.12, "mean_sound_speed_km_per_s": 2.35, "debye_temperature_K": 270, "minimum_lattice_thermal_conductivity_W_per_m_K": 0.66}, "measured": ["Measured: density 4.87 g/cm³ (K2NaCrF6 type, X-ray density)."], "ground_state": {"method": "r²SCAN", "program": "dft", "energy_above_hull_meV_per_atom": 0, "magnetic_order": "none"}, "run_times": {"this_property": ["r²SCAN relaxation in a fixed cell for the elastic constants, 3 runs (10 atoms, 5×5×5 k-mesh, 3 steps): 11 to 22 s each on 4 vCPUs (AMD EPYC), summing to 50 s."]}}